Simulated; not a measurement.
{"formula": "NH4VO3", "space_group": "Pbcm", "property": "effective masses", "method": {"name": "r²SCAN+rVV10 without spin–orbit coupling or phonons, as the bare bands' conductivity masses, averaged over each edge's carriers at 300 K", "program": "The DFT code and BoltzTraP2 26.3.1"}, "notes": ["A carrier's mass is the harmonic mean over directions.", "The distance to the next band is the least at one k-point, among the states within 0.1 eV of the edge.", "Coordinates of k are in the reciprocal axes of the conventional cell.", "The remaining notes are on the crystal's structure and ground state.", "In our tests on thirteen oxides of pentavalent V, the gap in r²SCAN was from 13% narrower than the measured one to 30% wider, and more often wider."], "caution": "Some of these results are doubtful; see the notes after them.", "structure": {"cell": {"a": 4.764, "b": 11.743, "c": 5.77}, "sites": [["N", "4d", 0.0616, 0.0853, 0.25], ["H", "4d", 0.1108, 0.5309, 0.25], ["H", "4d", 0.2495, 0.0399, 0.25], ["H", "8e", 0.0558, 0.1367, 0.1067], ["V", "4d", 0.4572, 0.8263, 0.25], ["O", "4c", 0.423, 0.25, 0], ["O", "4d", 0.1147, 0.8291, 0.25], ["O", "4d", 0.4319, 0.4599, 0.25]], "relaxed_in": "r²SCAN+rVV10", "starting_structure": "a calculated one from the Materials Project"}, "values": {"electron_mass_mₑ": 4.3, "electron_masses_by_direction_mₑ": {"along c": 2.3, "along b": 4.6, "along a": 18}, "electron_density_of_states_mass_mₑ": 7.4, "effective_density_of_conduction_states_at_300_K_per_cm3": 5.1e+20, "conduction_bottom_at": "near k = (0, 0, 0.31)", "distance_to_the_next_conduction_band_eV": 0.0, "hole_mass_mₑ": 3.7, "hole_masses_by_direction_mₑ": {"along a": 1.9, "along b": 4.2, "along c": 19}, "hole_density_of_states_mass_mₑ": 7.2, "effective_density_of_valence_states_at_300_K_per_cm3": 4.8e+20, "valence_top_at": "near k = (0.5, 0, 0.42)", "distance_to_the_next_valence_band_eV": 0.0}, "ground_state": {"method": "r²SCAN+rVV10", "program": "dft", "energy_above_hull_meV_per_atom": 0, "magnetic_order": "none"}, "notes_on_the_results": {"on_the_method": {"known_error": "We have no test on bands as narrow as its electrons' and holes', whose masses depend strongly on the functional, and whose real carriers often hop as small polarons."}}, "run_times": {"this_property": ["r²SCAN+rVV10 single point with band energies, 6 runs (36 atoms, 36 k-points): from 9 s (bands at 40 k-points) to 28 s (bands at 320 k-points) on 16 vCPUs (AMD EPYC), summing to 1.9 min.", "r²SCAN+rVV10 single point with band energies (36 atoms, 36 k-points, bands at 1 k-point): 11 s on 4 vCPUs (AMD EPYC).", "BoltzTraP2, band interpolation and Boltzmann transport (36 atoms, 10 bands, 664 irreducible k-points): 17 s on 4 vCPUs (AMD EPYC).", "Together these used 31 vCPU-minutes."]}}